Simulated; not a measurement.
{"formula": "UPu5P6", "space_group": "C2/m", "property": "Bader charges", "method": {"name": "r²SCAN, with Bader's analysis of the density", "program": "our DFT code", "known_error": "In our tests on over 100 crystals, our DFT code's and VASP's mean charges of an element differed by 0.01 e in the median, and by about 0.3 e at most, in perchlorates, where our DFT code's match a calculation with all the electrons."}, "notes": ["A Bader charge is not an oxidation state: in a salt it's usually smaller, and in an alloy it also counts how the atoms share the space.", "Our own script averages the atoms' charges, and gives any maximum of the density on a bond between two like atoms of a non-metal or metalloid to those atoms.", "Electrons between the atoms, as in an electride, count as an atom's unless the density has a maximum there.", "The values leave out spin–orbit coupling.", "The remaining notes are on the crystal's structure and ground state.", "A partly filled 5f shell has several states in r²SCAN, and a calculation can end in one that is up to 0.1 eV per atom above the lowest, with another gap and another ranking of the magnetic orders. In our tests, r²SCAN's volumes for metals with moments on uranium, plutonium or americium ran from 6% too small to 15% too large.", "The ground state's moments on uranium and plutonium are the spins alone, without the orbital moments that spin–orbit coupling brings. The real moments on uranium and plutonium, and their order, may be quite different, and in many such metals they vanish.", "r²SCAN can give a metal moments that are too large, or that the real one lacks, and can choose the wrong order."], "caution": "The crystal's structure or ground state is in some doubt; see the notes after the results.", "structure": {"cell": {"a": 7.049, "b": 12.138, "c": 7.003, "beta": 109.18}, "sites": [["U", "2a", 0, 0, 0], ["Pu", "2d", 0, 0.5, 0.5], ["Pu", "4g", 0, 0.3324, 0], ["Pu", "4h", 0, 0.1677, 0.5], ["P", "4i", 0.2466, 0, 0.7537], ["P", "8j", 0.2492, 0.1647, 0.2493]], "relaxed_in": "r²SCAN", "starting_structure": "a calculated one from the Alexandria database"}, "values": {"mean_charges_e": {"U": 1.75, "Pu": 1.56, "P": -1.59}, "mean_basin_volumes_Å3": {"U": 21.0, "Pu": 20.9, "P": 26.3}}, "ground_state": {"method": "r²SCAN", "program": "our DFT code", "energy_above_hull_meV_per_atom": 0, "magnetic_order": "ferromagnetic", "kind_of_order_is_decided_in_this_method": false}, "notes_on_the_results": {"notes": ["The remaining notes are on the crystal's structure and ground state.", "The magnetic order is undecided, since the states that were compared may fill their orbitals differently.", "An earlier run with moments ended about 15 meV per atom below the ground state that is given, in a state of the electrons that the final runs didn't find again. So the crystal's energy is probably too high by about that, and the differences between its magnetic orders are in doubt.", "DFT can miss strong correlation in the 5f bands of uranium and plutonium, so the real states at the Fermi level may be quite different.", "Spin–orbit coupling takes the ground state's density of states at the Fermi level from 0.56 to 0.97 per eV per atom. So large a change may come from a sharp peak, and is then unreliable."]}, "run_times": {"this_property": ["Our DFT code, r²SCAN single point with Bader charges (12 atoms, 288 k-points, spin-polarised): 10 min on 16 vCPUs (AMD EPYC)."]}}